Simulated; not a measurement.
{"formula": "Sr2Pt3GaGe4", "space_group": "P-4m2", "property": "orbital make-up of the electronic states", "method": {"name": "r²SCAN, with Löwdin's projections of the states", "program": "our DFT code", "known_error": "In our tests on 61 crystals, our DFT code and VASP agreed within 0.05 eV on a centre and 1 point on a share nine times in ten, but another choice of orbitals often changes a share by 10 to 60% of itself, and typically moves a centre by 0.1 eV, or by 0.3 for an early metal's d and 0.7 for a metal's p."}, "notes": ["Our DFT code projects the states on free atoms' orbitals, made orthogonal by Löwdin's method, and our own script averages over energy, so counts and shares are approximate.", "A shell's centre is the mean energy of the middle 80% of its filled states, over all its element's atoms, and its marks are the means around their 10% and 90% points. Its count includes its share of the bonds, so a formally empty shell has one too.", "Energies are from the Fermi level, and states are counted down to −12 eV, or −17 for Ga 4s, Ga 4p, Ge 4s and Ge 4p. A shell may have gaps between its marks, so its centre is a mean and needn't be a level. Weight in a distant band can pull a mark far out, and the centre too.", "Densities of states are of both spins, and are converged to about 5%, except beside narrow peaks and in dips. Those at the Fermi level are averaged over about 0.1 eV, so beside a steep edge they take in its tail.", "The rest of the states lies in shells that aren't named, such as most elements' outer s, or in no orbital, as between the atoms. Most metals' empty p shells aren't projected on, so their neighbours' counts and shares take in part of that weight.", "The empty d shell of Sr is projected on for the shares, and not for the counts.", "The d shell of Sr is wide enough to take in part of the neighbours' states, so its weight at the Fermi level can be too high.", "These states are calculated without spin–orbit coupling, which would split Pt 5d."], "values": {"filled_shells": {"Pt 5d": {"electrons_per_atom": 9.1, "centre_eV": -3.69, "lower_mark_eV": -5.6, "upper_mark_eV": -1.7}, "Ga 4s": {"electrons_per_atom": 1.2, "centre_eV": -6.64, "lower_mark_eV": -10.7, "upper_mark_eV": -1.5}, "Ga 4p": {"electrons_per_atom": 2.2, "centre_eV": -4.24, "lower_mark_eV": -9.6, "upper_mark_eV": -0.9}, "Ge 4s": {"electrons_per_atom": 1.5, "centre_eV": -8.91, "lower_mark_eV": -11.0, "upper_mark_eV": -2.5}, "Ge 4p": {"electrons_per_atom": 3.0, "centre_eV": -3.53, "lower_mark_eV": -6.8, "upper_mark_eV": -0.6}}, "states_at_the_fermi_level_per_eV_per_atom": 0.37, "mean_states_per_eV_per_atom_in_ranges_from_the_fermi_level": {"−1.5 to 0 eV": 0.46, "−0.3 to 0 eV": 0.4, "0 to 0.3 eV": 0.35, "0 to 1.5 eV": 0.31}, "shares_at_the_fermi_level_percent": {"Ge 4p": 40, "Pt 5d": 21, "Sr 4d": 17, "Ge 4s": 6, "Ga 4p": 5, "Ga 4s": 2, "the rest": 8}, "states_at_the_fermi_level_per_eV_per_atom_of_its_element": {"Sr 4d": 0.33, "Pt 5d": 0.26, "Ga 4s": 0.087, "Ga 4p": 0.19, "Ge 4s": 0.055, "Ge 4p": 0.37}}, "structure": {"cell": {"a": 4.385, "c": 10.348}, "sites": [["Sr", "2g", 0, 0.5, 0.2518], ["Pt", "1a", 0, 0, 0], ["Pt", "2g", 0, 0.5, 0.6198], ["Ga", "1b", 0.5, 0.5, 0], ["Ge", "1c", 0.5, 0.5, 0.5], ["Ge", "1d", 0, 0, 0.5], ["Ge", "2g", 0, 0.5, 0.8627]], "relaxed_in": "r²SCAN", "starting_structure": "a calculated one from the Alexandria database"}, "ground_state": {"method": "r²SCAN", "program": "our DFT code", "energy_above_hull_meV_per_atom": 25, "magnetic_order": "none"}, "notes_on_the_results": {"notes": ["Within 1.5 eV of the Fermi level the density of states, per eV and atom and averaged over about 0.1 eV, is highest (0.54) at −0.75 eV. Within 1.5 eV of the Fermi level it is lowest (0.18) at the upper end of that range."]}, "run_times": {"this_property": ["Our DFT code, r²SCAN single point with density of states, 2 runs (10 atoms, 256 k-points, 1,575-point k-mesh for the density of states): 31 to 32 s each on 16 vCPUs (AMD EPYC).", "Of these, the runs added for the analysis of the shells (methods run: r²SCAN) used 8.5 vCPU-minutes.", "Of these, the runs added for the analysis of the Fermi level (methods run: r²SCAN) used 8.3 vCPU-minutes.", "A calculation may also rest on runs that weren't added for it."]}}